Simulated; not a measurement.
{"formula": "Pd3P2S8", "space_group": "P-3m1", "property": "relaxed structure and ground state", "method": {"name": "r²SCAN+D4", "program": "dft", "in_general": "The crystal is relaxed with density functional theory in a plane-wave PAW code, using r²SCAN+D4, with spin. That is r²SCAN, a meta-GGA functional, with the D4 correction for dispersion forces. DFT starts from a learned potential's guess (PET-MAD or PET-OMat) where that lies near the starting structure, and from the starting structure too where the guess goes far. A few collinear magnetic orders are tried wherever a moment survives, and the relaxation keeps the starting symmetry unless such an order lowers it. All this is at 0 K, for perfectly ordered crystals, without zero-point energy, spin–orbit coupling or a Hubbard U. D4 adds an attraction between pairs of atoms, whose strength goes by their elements, their numbers of neighbours and their estimated charges, and a term for triples. For many elements the pairs' strength can change abruptly with the number of neighbours, which put steps of up to 40 meV per atom in the energies of their measured crystals as we scaled the cells. Such steps turned up with Be, Na, Mg, K, Ca, Cr, Mn, Fe, Co, Ni, Rb, Sr, Tc, Ru, Pd, In, Sn, Cs, Ba, Eu, Re, Os, Tl and Pb, though seldom with some of them. Smaller ones, of up to about 7 meV per atom, also turned up with some of the other elements, most often Mo and W."}, "notes": ["The dispersion term of r²SCAN+D4 can change abruptly with an atom's number of neighbours. As we scaled measured crystals' cells, this put steps of up to 23 meV per atom in the energies of some with Pd. We didn't check this crystal or its elements' references for such a step. One could make its cell and energy wrong."], "values": {"volume_Å3_per_atom": 23.12, "density_g_per_cm3": 3.52, "formation_energy_eV_per_atom": -0.391, "band_gap_eV": 1.71, "least_direct_gap_eV": 1.84, "magnetic_order": "none"}, "structure": {"cell": {"a": 6.924, "c": 7.238}, "sites": [["Pd", "3e", 0.5, 0, 0], ["P", "2d", "1/3", "2/3", 0.332], ["S", "2d", "1/3", "2/3", 0.5957], ["S", "6i", 0.1805, 0.8195, 0.1861]], "relaxed_in": "r²SCAN+D4", "starting_structure": "a measured one from the Crystallography Open Database", "before_relaxation": {"space_group": "P-3m1", "cell": {"a": 6.836, "c": 7.239}, "sites": [["Pd", "3e", 0.5, 0, 0], ["P", "2d", "1/3", "2/3", 0.3], ["S", "2d", "1/3", "2/3", 0.58], ["S", "6i", 0.174, 0.826, 0.177]]}}, "measured": ["Measured at an unlisted temperature: a = 6.836 Å and c = 7.239 Å (Bither et al., Journal of Solid State Chemistry 3, 300, 1971; COD 1527147). The relaxed volume is 2.6% larger. In the measured cell, the relaxed fractional coordinates put every atom within 0.24 Å of its measured place."], "notes_on_the_results": {"notes": ["Relaxed Pd₃P₂S₈: space group P-3m1, 13 atoms in the primitive cell, 23.12 Å³ per atom, 3.52 g/cm³", "Neighbours: Pd has 4 S at 2.35 Å [PdS₄ square, angles 85 to 95°]. P has 4 S (1 at 1.91 and 3 at 2.12 Å). S1 has 1 P at 1.91 Å. S2 has 1 P at 2.12 Å and 2 Pd at 2.35 Å. The shortest Pd–Pd distance is 3.46 Å.", "The strongest bonds, judged by their lengths, form layers, and the shortest contact between those is Pd–S at 3.54 Å.", "DFT ends in this structure both from the starting structure and from a learned potential's guess.", "Formation energy: −0.391 eV per atom, from fcc Pd (space group Fm-3m, ferromagnetic in r²SCAN+D4, unlike the real metal; the moments lower it by about 10 meV per atom), black P (space group Cmce; measured enthalpies start from red P or else from white P, which lies higher) and orthorhombic S₈ (space group Fddd).", "Magnetism: no moments survive from a start with parallel spins.", "Band gap (r²SCAN+D4): 1.71 eV, indirect, from A to K. The least direct gap is 1.84 eV, at K."]}, "run_times": {"this_calculation": ["r²SCAN+D4 single point, 2 runs (13 atoms, 48 k-points, spin-polarised): 8 to 9 s each on 4 vCPUs (AMD EPYC).", "r²SCAN+D4 relaxation, 3 runs (13 atoms): from 6 s (3×3×3 k-mesh, 4 steps) to 19 s (48 k-points, 7 steps) on 4 vCPUs (AMD EPYC), summing to 33 s.", "r²SCAN+D4 relaxation (13 atoms, 144 k-points, 2 steps): 4 s on 16 vCPUs (AMD EPYC).", "r²SCAN+D4 single point with band energies, 2 runs (13 atoms, 48 k-points): 8 s (bands at 19 k-points) and 10 s (bands at 40 k-points) on 4 vCPUs (AMD EPYC).", "Together these used 5.6 vCPU-minutes."]}}